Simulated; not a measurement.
{"material": "amorphous Si₆₆Zn₂₃Ca₁₁ oxide", "family": "silicate glasses and oxynitrides", "design": {"base": "Si", "second": "Ca", "second_percent": 11, "third": "Zn", "third_percent": 23, "fourth": null, "fourth_percent": 0, "nitrogen": 0}, "nominal_atomic_percent": {"Ca": 4.14, "O": 62.41, "Si": 24.81, "Zn": 8.65}, "method": "One cell of this glass, which learned potentials quenched from the melt and DFT then relaxed. One cell's values scatter about the glass's. Springs kept the hot anions from pairing. So fast a quench leaves more disorder than a real glass has, and the composition may really crystallise or unmix. VASP then calculated the cells in r²SCAN+rVV10 at one k-point, without spin. A cell counts as relaxed if no force is over 0.15 eV/Å. A learned potential proposes how the ions follow a strain or a field, and directions in which it slides are pinned. That can leave one cell's modulus a fifth too high. The moduli are Voigt's averages, an upper bound. Neighbours are counted within 1.32 times the cation's usual distance to its three nearest anions, and their means are over the cations. The mean bond length averages each kind of bond's median. The formation energy is from the elements' crystals and molecules, whose runs had their own cutoff and k-meshes, with no correction. The electrons' responses are plain r²SCAN's. The spectrum is of independent electrons on a finer mesh, with the empty bands raised by HSE06's shift. Tauc's line is fitted where α is 30,000 to 200,000 per cm, and no gap is given where it ends well below the cells' lowest transitions. The index is at 633 nm, from ε∞ in a finite field, with that spectrum's dispersion.", "check_against_measurements": {"summary": "Against measurements on dense films and bulk glasses of oxides and oxynitrides, this method's mean error, and its root-mean-square error in a change, were: density 1% low and 5% (45 cases); Young's modulus 18% low and 21% (29 cases); index 1% high and 3% (34 cases); dielectric constant κ 3% low and 37% (76 cases); Tauc gap 13% low and 23% (31 cases, and 1 with no value). Over amorphous materials of all sorts, they were 1% high and 2% for 50 bond lengths, and 1% high and 13% for 53 coordination numbers. No formation energy or thermal conductivity was compared.", "properties": {"density": {"bar": "met", "least_change_taken_as_resolved": "12%"}, "Young's modulus": {"bar": "missed, with an error in a change of 21% (23% among films), against a bar of 11% and 64% for predicting no change", "least_change_taken_as_resolved": "26%"}, "refractive index": {"bar": "missed, with an error in a change of 4.1% among films, against a bar of 3.5% and 19% for predicting no change", "least_change_taken_as_resolved": "7%"}, "dielectric constant κ": {"bar": "missed, with an error in a change of 37% (45% among films), against a bar of 15% and 90% for predicting no change", "least_change_taken_as_resolved": "45%"}, "Tauc gap": {"bar": "missed, with an error in a change of 23%, against a bar of 9% and 39% for predicting no change", "least_change_taken_as_resolved": "26%"}, "mean bond length": {"bar": "missed, with an error in a change of 2.7% among films, against a bar of 2% and 22% for predicting no change", "least_change_taken_as_resolved": "4%"}, "mean coordination number": {"bar": "missed, with an error in a change of 13% (15% among films), against a bar of 10% and 69% for predicting no change", "least_change_taken_as_resolved": "17%"}}}, "atoms_in_the_cell": {"Ca": 4, "O": 63, "Si": 25, "Zn": 9}, "density_g_per_cm3": 2.922, "youngs_modulus_gpa": 73.895, "mean_coordination": 4.237, "mean_bond_length_angstrom": 1.816, "formation_energy_ev_per_atom": -2.738, "static_dielectric_constant": 6.43, "refractive_index": 1.583, "tauc_gap_ev": 5.188, "bulk_modulus_gpa": 50.648, "shear_modulus_gpa": 29.397, "electronic_dielectric_constant": 2.468, "hse06_gap_between_levels_at_gamma_ev": 4.756, "failures": [], "structure_from_the_learned_potential": {"cubic_cell_side_angstrom": 11.217, "positions_angstrom": {"Ca": [[9.245, 7.254, 9.794], [0.273, 9.159, 0.92], [7.388, 4.649, 7.575], [4.23, 4.648, 1.912]], "O": [[5.395, 11.171, 3.485], [9.141, 1.416, 2.578], [4.075, 10.017, 6.205], [2.249, 4.836, 0.733], [0.704, 10.561, 5.571], [2.068, 7.695, 1.33], [10.504, 10.212, 2.489], [8.865, 5.627, 2.216], [7.294, 1.479, 4.489], [5.934, 9.899, 1.232], [4.626, 3.235, 0.243], [4.131, 1.323, 9.905], [6.266, 8.114, 3.844], [7.318, 3.433, 1.655], [6.445, 5.406, 3.13], [9.335, 5.569, 6.468], [5.467, 0.345, 7.812], [2.331, 3.555, 2.892], [6.48, 1.442, 10.931], [2.81, 7.811, 9.843], [10.098, 11.206, 7.374], [6.63, 7.303, 1.341], [9.122, 8.193, 5.68], [2.247, 7.556, 6.426], [10.014, 9.482, 10.118], [9.875, 1.302, 5.073], [10.611, 6.948, 0.504], [7.963, 10.451, 3.332], [5.17, 8.261, 10.616], [2.328, 5.382, 4.751], [0.473, 3.257, 9.622], [7.37, 6.732, 8.779], [5.733, 3.783, 9.059], [1.689, 3.889, 7.42], [0.325, 3.565, 4.537], [4.745, 6.877, 8.359], [6.183, 8.937, 7.633], [8.637, 10.991, 0.761], [0.588, 1.747, 6.688], [2.99, 1.402, 7.615], [1.169, 5.778, 9.309], [9.975, 4.516, 0.054], [0.163, 5.062, 2.249], [8.08, 11.17, 9.356], [6.443, 6.558, 6.377], [2.213, 7.858, 3.905], [2.721, 2.79, 5.368], [10.528, 7.564, 7.797], [3.624, 9.531, 2.414], [3.075, 3.893, 9.477], [8.111, 2.623, 7.959], [1.736, 10.109, 10.86], [4.33, 6.895, 2.545], [6.675, 10.426, 5.672], [0.493, 2.792, 0.983], [7.711, 8.876, 10.795], [9.62, 1.997, 10.6], [1.342, 9.256, 8.307], [0.089, 6.69, 5.278], [8.615, 3.652, 3.985], [4.488, 5.706, 10.67], [4.337, 0.743, 1.28], [3.593, 10.238, 8.925]], "Si": [[1.716, 6.861, 5.085], [6.232, 7.307, 7.78], [6.815, 11.151, 4.24], [2.337, 9.464, 9.589], [10.957, 0.501, 6.075], [3.991, 0.528, 8.525], [3.056, 8.01, 2.528], [6.363, 8.596, 0.408], [8.619, 10.242, 10.51], [2.029, 2.409, 6.795], [4.931, 1.614, 0.053], [1.594, 4.242, 8.995], [4.319, 7.137, 9.873], [10.731, 3.089, 10.911], [9.159, 10.96, 2.337], [5.521, 10.18, 6.807], [7.798, 4.492, 2.71], [4.55, 4.149, 10.038], [5.99, 6.99, 2.808], [8.787, 1.967, 4.087], [10.02, 7.063, 6.305], [10.191, 5.599, 1.278], [1.876, 3.841, 4.466], [4.78, 10.618, 2.111], [1.284, 4.009, 1.699]], "Zn": [[7.358, 7.921, 5.31], [10.638, 9.611, 8.226], [2.23, 9.642, 6.254], [6.763, 1.785, 8.976], [1.321, 7.235, 8.051], [1.536, 6.473, 11.177], [8.112, 1.983, 0.643], [10.209, 4.517, 5.248], [9.293, 1.299, 8.543]]}}, "structure_relaxed_by_dft": {"cubic_cell_side_angstrom": 11.18, "positions_angstrom": {"Ca": [[9.216, 7.209, 9.753], [0.265, 9.149, 0.93], [7.346, 4.628, 7.532], [4.236, 4.639, 1.907]], "O": [[5.369, 11.142, 3.495], [9.093, 1.421, 2.549], [4.074, 9.98, 6.212], [2.249, 4.806, 0.711], [0.714, 10.511, 5.532], [2.043, 7.68, 1.316], [10.489, 10.195, 2.518], [8.832, 5.618, 2.207], [7.265, 1.479, 4.481], [5.921, 9.885, 1.237], [4.615, 3.236, 0.24], [4.097, 1.326, 9.882], [6.21, 8.128, 3.843], [7.259, 3.434, 1.655], [6.416, 5.41, 3.143], [9.286, 5.553, 6.436], [5.461, 0.363, 7.8], [2.344, 3.528, 2.874], [6.457, 1.424, 10.903], [2.783, 7.786, 9.806], [10.048, 11.153, 7.324], [6.603, 7.285, 1.346], [9.113, 8.188, 5.637], [2.273, 7.513, 6.417], [9.99, 9.438, 10.071], [9.849, 1.293, 5.033], [10.573, 6.928, 0.498], [7.937, 10.417, 3.323], [5.132, 8.254, 10.593], [2.342, 5.354, 4.724], [0.481, 3.223, 9.592], [7.339, 6.687, 8.763], [5.731, 3.767, 9.028], [1.664, 3.878, 7.382], [0.332, 3.539, 4.515], [4.722, 6.863, 8.327], [6.185, 8.922, 7.659], [8.626, 10.926, 0.754], [0.576, 1.727, 6.667], [2.973, 1.39, 7.596], [1.131, 5.754, 9.278], [9.945, 4.48, 0.061], [0.175, 5.04, 2.24], [8.042, 11.131, 9.311], [6.431, 6.568, 6.344], [2.193, 7.837, 3.895], [2.727, 2.761, 5.351], [10.489, 7.536, 7.772], [3.6, 9.509, 2.404], [3.077, 3.906, 9.419], [8.107, 2.622, 7.923], [1.718, 10.094, 10.826], [4.3, 6.879, 2.529], [6.675, 10.376, 5.67], [0.496, 2.75, 0.99], [7.683, 8.836, 10.745], [9.586, 1.962, 10.563], [1.343, 9.244, 8.264], [0.105, 6.651, 5.276], [8.584, 3.65, 3.969], [4.485, 5.698, 10.643], [4.309, 0.755, 1.291], [3.605, 10.194, 8.917]], "Si": [[1.73, 6.826, 5.074], [6.214, 7.287, 7.762], [6.794, 11.111, 4.239], [2.326, 9.44, 9.559], [10.918, 0.485, 6.032], [3.976, 0.525, 8.507], [3.03, 7.99, 2.516], [6.338, 8.579, 0.409], [8.592, 10.199, 10.461], [2.016, 2.394, 6.771], [4.908, 1.614, 0.06], [1.582, 4.226, 8.961], [4.297, 7.123, 9.843], [10.701, 3.05, 10.88], [9.135, 10.924, 2.328], [5.523, 10.15, 6.814], [7.759, 4.492, 2.71], [4.545, 4.147, 10.001], [5.953, 6.989, 2.814], [8.754, 1.969, 4.065], [9.987, 7.04, 6.276], [10.161, 5.576, 1.275], [1.886, 3.813, 4.442], [4.758, 10.595, 2.115], [1.292, 3.977, 1.687]], "Zn": [[7.337, 7.952, 5.288], [10.594, 9.567, 8.177], [2.232, 9.606, 6.235], [6.761, 1.75, 8.938], [1.325, 7.207, 8.027], [1.515, 6.446, 11.141], [8.074, 1.995, 0.642], [10.183, 4.493, 5.234], [9.291, 1.297, 8.509]]}}, "run_times": ["melt and quench on the learned potential PET-MAD-S 1.6 (with VASP's single points, to correct its pressure), 6 runs (98 to 101 atoms): 3,524 to 9,009 s each on 4 vCPUs (AMD EPYC, Intel Xeon).", "r²SCAN+rVV10 relaxation in VASP, 6 runs (98 to 101 atoms): 614 to 3,551 s each on 16 vCPUs (AMD EPYC).", "r²SCAN response to a field in VASP, 4 runs (99 to 101 atoms): 1,234 to 2,352 s each on 16 vCPUs (AMD EPYC).", "r²SCAN+rVV10 force constants in VASP, 4 runs (99 to 101 atoms): 1,385 to 1,730 s each on 16 vCPUs (AMD EPYC).", "r²SCAN+rVV10 elastic constants in VASP, 5 runs (98 to 101 atoms): 2,200 to 2,833 s each on 16 vCPUs (AMD EPYC, Intel Xeon).", "HSE06 levels in VASP, 4 runs (99 to 101 atoms): 216 to 276 s each on 16 vCPUs (AMD EPYC, Intel Xeon).", "r²SCAN optical spectrum in VASP, 4 runs (99 to 101 atoms): 753 to 1,062 s each on 16 vCPUs (AMD EPYC).", "r²SCAN+rVV10 elastic constants in VASP, with no result: 2,323 s on 16 vCPUs (AMD EPYC)."]}